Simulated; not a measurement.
{"formula": "Sc8Ru2Ga", "space_group": "Imm2", "property": "surface energy and work function", "of": {"face": "(0 1 0)", "terminations": ["Sc2Ga, with Sc at 1.65 Å beneath it as cut", "Sc, with ScRu at 0.81 Å beneath it as cut"]}, "method": {"name": "r²SCAN on a slab", "program": "dft", "known_error": "In our r²SCAN tests, work functions were 0.2 eV too low on average and up to 0.7 (37 faces of 16 crystals), and five elements' mean surface energies within 21% of measurement; compounds' are untested."}, "notes": ["The surface stress is rough: in our test on one face of a metal, it went from 0.8 to 1.9 N/m with the mesh and the thickness.", "The cut breaks 25.8 Sc–Sc (3.13 to 3.46 Å), 9.7 Sc–Ga (2.78 to 3.06 Å) and 3.2 Sc–Ru (2.75 Å) bonds per nm², for the two new faces together.", "The slab's two sides differ, so its energy and stress are their means, and any pair of numbers is in the order of the terminations.", "The slab is bare and stoichiometric. A learned potential (PET-OMat) chose its cut and starting positions, from which r²SCAN relaxed it, with its middle held. A reconstruction may have been missed, and no other thickness was tried."], "values": {"mean_surface_energy_J_per_m2": 1.5, "work_function_eV": [3.72, 3.42], "mean_tensile_surface_stress_averaged_over_directions_N_per_m": 0.9, "outer_atoms_move_out_from_slab_middle_A": [{"Sc": {"least": -0.3, "greatest": 0.04}, "Ga": -0.05}, {"Sc": -0.01}]}, "structure": {"cell": {"a": 4.807, "b": 14.65, "c": 6.443}, "sites": [["Sc", "2a", 0, 0, 0], ["Sc", "2b", 0, 0.5, 0.2155], ["Sc", "4d", 0, 0.166, 0.6317], ["Sc", "4d", 0, 0.2099, 0.0936], ["Sc", "4d", 0, 0.3877, 0.7765], ["Ru", "4d", 0, 0.3301, 0.3976], ["Ga", "2a", 0, 0, 0.4222]], "relaxed_in": "r²SCAN", "starting_structure": "a calculated one from the Alexandria database", "slab": {"atoms": 22, "thickness_A": 14.7, "surface_cell": {"a": 4.81, "b": 6.44, "gamma": 90.0}}}, "ground_state": {"method": "r²SCAN", "program": "dft", "energy_above_hull_meV_per_atom": 28, "magnetic_order": "none"}, "notes_on_the_results": {"notes": ["Another cut of this face gives 1.49 J/m²."]}, "run_times": {"this_property": ["The learned potential PET-OMat, first guess at the structure, which DFT may not use (11 atoms): 7 s on 4 vCPUs (AMD EPYC).", "The learned potential PET-OMat, screening and relaxations of candidate slabs, 4 runs (at most 112 atoms): from 44 s (1 face) to 6.4 min (14 faces) on 16 vCPUs (AMD EPYC), summing to 9.4 min.", "r²SCAN relaxation in a fixed cell, 5 runs (cell with vacuum): from 43 s (22 atoms, 64 k-points, 5 steps) to 3.4 min (55 atoms, 18 k-points, 8 steps) on 16 vCPUs, summing to 9.9 min.", "r²SCAN single point, 10 runs: from 30 s (22 atoms, 108 k-points, cell with vacuum) to 3.4 min (22 atoms, 540 k-points) on 16 vCPUs, summing to 18 min.", "Together these used 9.8 vCPU-hours.", "These runs were for 5 cuts of its faces together."]}}